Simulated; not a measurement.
{"formula": "Tl4CdU3O12", "space_group": "Im-3m", "property": "refractive index and optical absorption", "method": {"name": "r²SCAN with spin–orbit coupling, by independent particles, with the shift that would give HSE06's gap without the coupling, and without excitons, local fields or phonons", "program": "dft", "known_error": "In our tests it missed 15 measured gaps of compounds of Tl, Pb or Bi by 0.4 eV on average, mostly too low, and eight refractive indices were 4% too high."}, "notes": ["Each transition is smeared by 0.1 eV, which limits how well an onset is placed.", "The remaining notes are on the crystal's structure and ground state.", "Where empty 5f levels set the gap, that in r²SCAN can be far narrower than a hybrid functional's, and we haven't tested it against measurement.", "With spin–orbit coupling a gap in r²SCAN is usually too narrow, so it needn't be nearer the real one than the gap without."], "caution": "Some of these results are doubtful; see the notes after them.", "values": {"refractive_index_at_long_wavelengths": 2.32, "electronic_permittivity": 5.36, "refractive_index_at_589_nm": 2.42, "abbe_number": 15, "onset_of_direct_absorption_at_1_per_μm_eV": 3.09, "onset_above_band_gap_eV": 0.42, "onset_of_direct_absorption_at_10_per_μm_eV": 3.63, "direct_absorption_at_589_nm_per_μm": 0, "efficiency_of_an_ideal_solar_cell_0.5_μm_thick_by_direct_absorption_percent": 3.3}, "structure": {"cell": {"a": 8.638}, "sites": [["Tl", "8c", 0.25, 0.25, 0.25], ["Cd", "2a", 0, 0, 0], ["U", "6b", 0, 0.5, 0.5], ["O", "12d", 0.25, 0, 0.5], ["O", "12e", 0.2733, 0, 0]], "relaxed_in": "r²SCAN", "starting_structure": "a calculated one from the Alexandria database"}, "ground_state": {"method": "r²SCAN", "program": "dft", "energy_above_hull_meV_per_atom": 0, "magnetic_order": "none"}, "notes_on_the_results": {"notes": ["Every transition is moved up by 1.30 eV, which without the coupling would make the least direct gap 3.23 eV, as in HSE06. The coupling narrows r²SCAN's least direct gap by 0.25 eV, to 1.68 eV, which the shift makes 2.98 eV. It narrows r²SCAN's band gap by 0.32 eV, and the same change turns the 2.99 eV in HSE06 into 2.67 eV. The calculated cell is nearly 4 copies of a smaller one, whose bands it folds together, so the least direct gap here may be an indirect gap of that smaller cell.", "Up to 10 eV, the mean ε₂, smoothed by 0.1 eV, has a peak of 7.5 at 8.0 eV.", "Sunlight (AM1.5G) offers 4.2 mA/cm² above the band gap of 2.67 eV, of which a film 500 nm thick on a mirror, with no reflection at its front, absorbs 1.5 by direct transitions. With only the radiative loss of a perfect absorber with that gap, a film's efficiency would be 3.3%. With so indirect a gap a real film also absorbs with a phonon's help, as silicon does, and could be far more efficient.", "Without the coupling, by the same functional and shift, absorption would reach 1 per μm at 3.31 eV, which is 0.32 eV above its band gap of 2.99 eV; the index at 589 nm would be 2.41; the Abbe number would be 16.7; a film's efficiency would be 2.0%.", "With an empty 5f shell, the real absorption can begin far under HSE06's gap. UO₃'s begins about 1 eV under it (Wei et al., Chem. Sci. 16, 6744, 2025), and uranyl salts absorb from 2.5 eV (Skrodzki et al., Sci. Rep. 8, 11629, 2018), though our HSE06 gives UO₂F₂ a gap of 5.0 eV. r²SCAN misplaces the f levels of uranium, so the transitions from or to them are unreliable."]}, "run_times": {"this_property": ["HSE06 single point with band energies (20 atoms, 3×3×3 k-mesh, bands at 3 k-points): 86 s on 16 vCPUs (Intel Xeon).", "r²SCAN+SOC single point with band energies (20 atoms, 3×3×3 k-mesh, with a search for the band edges over many further k-points): 18 s on 16 vCPUs (Intel Xeon).", "r²SCAN+SOC single point with independent-particle optics (20 atoms, 4×4×4 k-mesh, 24×24×24 k-mesh for the optics, 206 empty bands): 2.2 h on 32 vCPUs (Intel Xeon).", "r²SCAN single point with independent-particle optics (20 atoms, 4×4×4 k-mesh, 24×24×24 k-mesh for the optics, 196 bands): 94 s on 16 vCPUs (AMD EPYC).", "r²SCAN single point with independent-particle optics (20 atoms, 4×4×4 k-mesh, 196 bands, k·p interpolation between the k-points): 2.2 min on 4 vCPUs (Intel Xeon).", "Together these used 70 vCPU-hours."]}}